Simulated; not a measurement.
{"formula": "Zn2GeF6", "space_group": "P-31m", "property": "spin–orbit splittings at the band edges", "method": {"name": "r²SCAN with spin–orbit coupling", "program": "dft", "known_error": "In our tests on 11 semiconductors with no atom heavier than tellurium, r²SCAN's split-off energies were typically 5% under the measured ones (in Carrier and Wei, arXiv:cond-mat/0403409), while its gaps are usually too narrow, and its spin splittings have had only one test against measurement (Sakano et al., arXiv:1205.3005)."}, "notes": ["The bands, and so the gap, were made self-consistent with spin–orbit coupling, with no atom moved.", "The crystal has an inversion, which with time reversal keeps every level twofold, so no band's spins are split.", "Coordinates of k are in the reciprocal axes of the conventional cell.", "The remaining notes are on the crystal's structure and ground state.", "The gap of a halide in r²SCAN is typically 25 to 35% too narrow, by our tests."], "structure": {"cell": {"a": 5.279, "c": 4.768}, "sites": [["Zn", "2c", "1/3", "2/3", 0], ["Ge", "1b", 0, 0, 0.5], ["F", "6k", 0.351, 0, 0.2282]], "relaxed_in": "r²SCAN", "starting_structure": "a calculated one from the Alexandria database"}, "values": {"r²SCAN_gap_without_the_coupling_eV": 3.86, "r²SCAN_gap_with_the_coupling_eV": 3.85, "valence_top_at": "near k = (0.66, −0.32, 0.22)", "conduction_bottom_at": "A", "valence_spin_splitting_meV": 0, "valence_spin_splitting_coefficient_α_eV_Å": 0, "conduction_spin_splitting_meV": 0, "conduction_spin_splitting_coefficient_α_eV_Å": 0}, "ground_state": {"method": "r²SCAN", "program": "dft", "energy_above_hull_meV_per_atom": 108, "magnetic_order": "none"}, "notes_on_the_results": {"notes": ["Without the coupling, neither edge is a threefold level that lies clear of the other bands, so no split-off energy is given."]}, "run_times": {"this_property": ["r²SCAN+SOC single point with band energies (9 atoms, 96 k-points, with a search for the band edges over many further k-points): 5 s on 16 vCPUs (AMD EPYC)."]}}